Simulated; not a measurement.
{"formula": "CaScAuSn", "space_group": "F-43m", "property": "plasma frequency and Fermi velocity", "method": {"name": "r²SCAN", "program": "The DFT code and BoltzTraP2 26.3.1", "known_error": "In our tests on 28 metals, its plasma frequencies missed the measured ones by 13% in the median and were mostly too high, most of all in the magnets Fe and FeSn, at 1.7 and 2.6 times the measured."}, "notes": ["BoltzTraP2 interpolated the bands from 195 irreducible k-points. The sums over the Fermi surface are at 300 K, without spin–orbit coupling. The plasma frequency is Drude's, unscreened. All electrons are taken to have one mean free path λ, which isn't calculated. Correlations that make electrons heavier are left out."], "values": {"plasma_frequency_eV": 4.1, "rms_fermi_velocity_1e5_m_per_s": 5.56, "resistivity_times_mean_free_path_1e-16_ohm_m2": 18.2}, "structure": {"cell": {"a": 7.186}, "sites": [["Ca", "4a", 0, 0, 0], ["Sc", "4b", 0.5, 0.5, 0.5], ["Au", "4c", 0.25, 0.25, 0.25], ["Sn", "4d", 0.75, 0.75, 0.75]], "relaxed_in": "r²SCAN", "starting_structure": "a calculated one from the Alexandria database"}, "ground_state": {"method": "r²SCAN", "program": "dft", "energy_above_hull_meV_per_atom": 120, "magnetic_order": "none"}, "notes_on_the_results": {"notes": ["On their own k-mesh, these sums have 0.48 states per eV and atom at the Fermi level."]}, "run_times": {"this_property": ["r²SCAN single point with band energies, 5 runs (4 atoms, 8×8×8 k-mesh): from 6 s (bands at 35 k-points) to 16 s (bands at 320 k-points) on 4 vCPUs (AMD EPYC), summing to 48 s.", "BoltzTraP2, band interpolation and Boltzmann transport, 3 runs (4 atoms, 3 bands): from 9 s (84 irreducible k-points) to 10 s (195 irreducible k-points) on 4 vCPUs, summing to 29 s.", "Together these used 5.1 vCPU-minutes."]}}